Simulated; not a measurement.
{"formula": "Pd2OCl2", "space_group": "I4_1/amd", "property": "orbital make-up of the electronic states", "method": {"name": "r²SCAN, with Löwdin's projections of the states", "program": "our DFT code", "known_error": "In our tests on 61 crystals, our DFT code and VASP agreed within 0.05 eV on a centre and 1 point on a share nine times in ten, but another choice of orbitals often changes a share by 10 to 60% of itself, and typically moves a centre by 0.1 eV, or by 0.3 for an early metal's d and 0.7 for a metal's p."}, "notes": ["Our DFT code projects the states on free atoms' orbitals, made orthogonal by Löwdin's method, and our own script averages over energy, so counts and shares are approximate.", "A shell's centre is the mean energy of the middle 80% of its filled states, over all its element's atoms, and its marks are the means around their 10% and 90% points. Its count includes its share of the bonds, so a formally empty shell has one too.", "What a shell has below the lowest energy that is counted, as in the 2s bands of N, O and F, is left out, so its count can be short.", "Energies are from the valence-band top, and states are counted down to −12 eV. A shell may have gaps between its marks, so its centre is a mean and needn't be a level. Weight in a distant band can pull a mark far out, and the centre too.", "The shares of the highest filled and the lowest empty state are means over any states that are degenerate with them. Those within 0.3 eV can differ, since a flatter band nearby can outweigh that state.", "The rest of the states lies in shells that aren't named, such as most elements' outer s, or in no orbital, as between the atoms. Most metals' empty p shells aren't projected on, so their neighbours' counts and shares take in part of that weight."], "caution": "The crystal's structure or ground state is in some doubt; see the notes after the results.", "values": {"filled_shells": {"Pd 4d": {"electrons_per_atom": 8.7, "centre_eV": -1.94, "lower_mark_eV": -5.5, "upper_mark_eV": -0.4}, "O 2p": {"electrons_per_atom": 4.8, "centre_eV": -5.26, "lower_mark_eV": -6.9, "upper_mark_eV": -1.3}, "Cl 3p": {"electrons_per_atom": 5.3, "centre_eV": -3.2, "lower_mark_eV": -5.2, "upper_mark_eV": -0.7}}, "shares_within_0.3_eV_of_the_valence_band_top_percent": {"Pd 4d": 62, "Cl 3p": 28, "O 2p": 4, "the rest": 6}, "shares_within_0.3_eV_of_the_conduction_band_bottom_percent": {"Pd 4d": 59, "Cl 3p": 20, "O 2p": 10, "the rest": 12}, "shares_of_the_highest_filled_state_percent": {"Cl 3p": 54, "Pd 4d": 45, "the rest": 1}, "shares_of_the_lowest_empty_state_percent": {"Pd 4d": 60, "Cl 3p": 20, "O 2p": 6, "the rest": 13}}, "structure": {"origin_choice": 2, "cell": {"a": 6.368, "c": 9.879}, "sites": [["Pd", "8c", 0, 0, 0], ["O", "4a", 0, 0.75, 0.125], ["Cl", "8e", 0, 0.25, 0.1735]], "relaxed_in": "r²SCAN", "starting_structure": "a calculated one from the Materials Project"}, "ground_state": {"method": "r²SCAN", "program": "our DFT code", "energy_above_hull_meV_per_atom": 26, "magnetic_order": "none"}, "notes_on_the_results": {"notes": ["The remaining notes are on the crystal's structure and ground state.", "In our tests on compounds of Rh, Ir, Pd, Pt or Au with oxygen or a halogen, so narrow a gap in r²SCAN was typically 45 to 65% narrower than HSE06's, which may itself be too wide."]}, "run_times": {"this_property": ["Our DFT code, r²SCAN single point with density of states (10 atoms, 5×5×5 k-mesh, 11×11×11 k-mesh for the density of states): 8 s on 16 vCPUs (AMD EPYC)."]}}